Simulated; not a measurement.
{"capacitor": "A film of tetragonal (P4mm) PbTiO₃ (001), 17 cation planes thick, ending in TiO₂, at the polar bulk's lattice, between SrO-ended SrRuO₃(001) electrodes, with Zr in place of all the outermost cations at the top face", "model": "It's a periodic stack at 0 K, which starts as one domain with abrupt, coherent interfaces, though the search may move their outermost anions. One slab of the electrode joins the film's top to the next image's bottom, which shorts the capacitor. The cell's area is 15.0 Å², each plane has 1 of the film's cations, and the electrodes are strained onto it. All but three planes at each face of the film move sideways as one, so in its middle the octahedra can't tilt, nor the film polarise in its plane. Each electrode is centred on the fourfold axis of a simple perovskite's cell, and the stack is held to whatever symmetry it has.", "method": "Plane-wave PAW DFT in VASP 6.6.1 at 520 eV, with 6 irreducible k-points, Gaussian smearing of 0.15 eV and no spin. For each face the learned potential PET-MAD proposed structures, from the registries that keep a simple perovskite's fourfold axis, at one orientation of the electrode. The whole stack's atoms and its third cell vector were then relaxed in r²SCAN+rVV10, with PET-MAD proposing the steps. Every other method is a single point on that structure. A barrier is the distance from the Fermi level to the film's band edge, extrapolated to its outermost cations along the straight line of the electrostatic potential at its middle's atoms, whose slope is the field. In a polar (001) fluorite that line is fitted with a tail from each face, which falls to 31% a plane, so its field is the one that the middle would have without the faces' distortions. r²SCAN+rVV10's edges are those of a crystal that repeats the film's middle, on a Γ-centred mesh and without spin–orbit coupling. Each other method's edges are those, moved by its difference from r²SCAN+rVV10 in the bulk. r²SCAN+rVV10, PBEsol, LDA and RPBE, whose gaps are too small, are each self-consistent in the whole stack, as is TASK, whose gap is wider. The values with HSE06's edges keep r²SCAN+rVV10's potential and Fermi level in the stack. HSE06's shift of the bulk's edges is calculated with the PAW file Pb_d, and everything else with Pb_d_GW. The polarisation is the Berry phase of the crystal that repeats the middle, and the displacement field adds the electrons' response to the film's field, by PBEsol's optical permittivity. A layer's offset is null where it lacks a fifth or more of the bulk's anions. A contact is a pair within 1.2 times the sum of its covalent radii, and isn't a bond where anions lie between two metals.", "known_errors": "These ideal interfaces miss our marks against measured ones, which are rough, oxidised and full of defects. Our 52 barriers with HSE06's edges are a mean of 0.6 eV (28%) off, counting three that we couldn't calculate as wholly wrong, and their changes between electrodes 0.47 eV (94%), with 71% of signs right. In GaN the Fermi level always came out too near the valence band, by up to 1.2 eV. In our own tests, HSE06 in the whole stack differed from its edges alone by a mean of 0.15 eV, and by up to 0.7 (25%). An electrode twice as thick moved two stacks' barriers by up to 0.07 eV (3%), and Quantum ESPRESSO matched VASP's PBEsol barriers to a mean of 0.01 eV (under 1%). The barriers' changes on switching also miss our mark. Eight are a mean of 0.7 eV (130%) from measured ones, which is worse than guessing no change. SrRuO₃'s screening length on BaTiO₃ is 2.1 and 3.4 times two measured ones. An electrode twice as thick moved two stacks' changes by 0.05 eV (14 and 10%). The four built-in voltages that we checked against measurements were a mean of 1.3 V (about 190%) off, and two had the wrong sign. These energies have no measured values to be checked against. Faces of nearly the same energy can have very different barriers, and the search can miss a lower one. Between HfO₂, Hf₀.₅Zr₀.₅O₂ and ZrO₂ on one electrode, beyond the usual shift between those films, 30% of the barriers differed by over 0.25 eV (14% of their mean), and the worst by 2.5 eV, which can reverse the change on switching. So such a difference may come from the face that was found, and not from the film or electrode.", "numerical_checks": {"polarised_upwards": "The relaxation took 7 DFT points, and left a largest force of 0.019 eV/Å. A single point with spin ended with moments of up to 1.62 µB, on Ru, and an energy 0.781 eV a cell lower. A finer k-mesh moves PBEsol's barriers by up to 0.025 eV (1.4% of its gap), and the voltage across the film from -1.387 to -1.363 V (by 2%). Spin moves r²SCAN+rVV10's barriers by up to 0.207 eV (10.1% of its gap), and the voltage across the film from -1.517 to -1.378 V (by 9%).", "polarised_downwards": "The relaxation took 17 DFT points, and left a largest force of 0.010 eV/Å. A single point with spin ended with moments of up to 1.65 µB, on Ru, and an energy 0.834 eV a cell lower. A finer k-mesh moves PBEsol's barriers by up to 0.094 eV (5.5% of its gap), and the voltage across the film from 1.011 to 0.932 V (by 8%). Spin moves r²SCAN+rVV10's barriers by up to 0.196 eV (9.6% of its gap), and the voltage across the film from 1.292 to 1.055 V (by 18%)."}, "doubts": ["In the capacitor that it's compared with, spin moves r²SCAN+rVV10's barriers by up to 0.232 eV (11.3% of its gap), and the voltage across the film from -1.476 to -1.294 V (by 12%).", "Some of these results are doubtful; see the notes after them."], "the_film's_bulk": {"lattice": "stress-free", "atoms_in_its_cell": 5, "that_cell's_r²SCAN+rVV10_edges_A": [3.879, 3.879, 4.179], "angles_deg": [90.0, 90.0, 90.0], "gaps_eV": {"r²SCAN+rVV10": 2.04, "PBEsol": 1.7, "LDA": 1.64, "RPBE": 1.78, "TASK": 2.55, "HSE06": 2.94}, "the_polar_phase's_r²SCAN+rVV10_polarisation_across_the_film_uC_per_cm2": 91.8, "its_PBEsol_optical_permittivity": 6.77}, "the_electrodes": {"crystal": "cubic perovskite SrRuO₃", "face": "SrO-ended SrRuO₃(001)", "r²SCAN+rVV10_bulk_a_b_c_A": [3.919, 3.919, 3.919], "principal_strains_to_fit_the_film_percent": [-1.0, -1.0], "atomic_planes": 7, "atoms_in_its_first_plane": {"Sr": 1, "O": 1}}, "on_switching": {"about": "Each electrode keeps one registry in both polarities, but its bonding can change. The effective screening length is ε₀ times the barrier's change over the displacement field's, and is negative where that bonding outweighs the imperfect screening.", "the_bottom_electrode": {"electron_barrier_with_the_polarisation_pointing_away_less_towards_it_eV": {"the_methods_agree_in_sign": "yes", "PBEsol_on_a_finer_k-mesh": 1.6, "r²SCAN+rVV10_with_spin": 1.86}}, "the_top_electrode": {"electron_barrier_with_the_polarisation_pointing_away_less_towards_it_eV": {"the_methods_agree_in_sign": "yes", "r²SCAN+rVV10_with_spin": 0.57}}, "built-in_voltage_as_the_top's_electron_barrier_less_the_bottom's_interpolated_to_no_displacement_field_V": {"the_methods_agree_in_sign": "yes"}, "mean_of_the_two_electron_barriers_upwards_less_downwards_eV": {"r²SCAN+rVV10": 0.71, "PBEsol": 0.5, "LDA": 0.45, "RPBE": 0.54, "TASK": 0.82, "the_methods_agree_in_sign": "yes"}, "energy_polarised_upwards_less_downwards_J_per_m2": {"r²SCAN+rVV10": 0.41, "PBEsol": 0.41, "LDA": 0.47, "RPBE": 0.3, "the_methods_agree_in_sign": "yes", "PBEsol_on_a_finer_k-mesh": 0.42, "r²SCAN+rVV10_with_spin": 0.47}, "r²SCAN+rVV10_voltage_on_the_top_electrode_that_would_make_both_equally_stable_to_first_order_V": -0.33}, "what_the_change_does": {"about": "These are against the same capacitor with no change. The changed face was searched afresh, so they include any change in its reconstruction or registry, which can outweigh a small change's own effect.", "without_the_change": "It stays polar, with 50% of the bulk's polarisation across its middle.", "polarised_upwards": {"outcome": "It stays polar, with 69% of the bulk's polarisation across its middle.", "shift_of_the_top's_electron_barrier_eV": {"r²SCAN+rVV10": 0.27, "PBEsol": 0.15, "LDA": 0.11, "RPBE": 0.18, "TASK": 0.31, "the_methods_agree_in_sign": "yes"}}, "polarised_downwards": {"outcome": "It stays polar, with 73% of the bulk's polarisation across its middle.", "shift_of_the_top's_electron_barrier_eV": {"the_methods_agree_in_sign": "yes"}}}, "polarised_upwards": {"outcome": "It stays polar, with 69% of the bulk's polarisation across its middle.", "between_the_outermost_cation_planes_A": 32.71, "barriers_at_the_bottom_and_top_eV": {"HSE06's edges on r²SCAN+rVV10's line-up": {"for_electrons": [2.3, 0.79], "for_holes": [0.56, 2.08]}, "r²SCAN+rVV10": {"for_electrons": [1.78, 0.26], "for_holes": [1.71]}, "PBEsol": {"for_electrons": [1.39, 0.0], "for_holes": [0.24, 1.62]}, "LDA": {"for_electrons": [1.33, -0.07], "for_holes": [0.24, 1.64]}, "RPBE": {"for_electrons": [1.47, 0.07], "for_holes": [0.24, 1.64]}, "TASK": {"for_electrons": [2.07, 0.39], "for_holes": [0.41, 2.09]}, "PBEsol_on_a_finer_k-mesh": {"for_electrons": [1.39, 0.03], "for_holes": [0.24, 1.6]}, "r²SCAN+rVV10_with_spin": {"for_electrons": [1.57, 0.2], "for_holes": [0.4, 1.78]}}, "upward_field_in_the_film_MV_per_cm": {"r²SCAN+rVV10": -4.6, "PBEsol": -4.2, "LDA": -4.3, "RPBE": -4.3, "TASK": -5.1}, "r²SCAN+rVV10_in_the_middle": {"upward_polarisation_of_its_structure_at_no_field_uC_per_cm2": 63.1, "upward_displacement_field_uC_per_cm2": 60.4, "strain_across_the_film_percent": -2.8}, "r²SCAN+rVV10_cation_planes_from_the_bottom": {"height_A": [0.0, 2.09, 4.05, 6.15, 8.1, 10.21, 12.16, 14.27, 16.22, 18.33, 20.28, 22.39, 24.34, 26.45, 28.41, 30.49, 32.71], "cations'_offset_above_their_layer's_anions_A": [0.25, 0.27, 0.23, 0.28, 0.23, 0.28, 0.23, 0.28, 0.23, 0.28, 0.23, 0.28, 0.23, 0.28, 0.23, 0.27, 0.44], "that_offset_in_the_bulk_A": [0.34, 0.47, 0.34, 0.47, 0.34, 0.47, 0.34, 0.47, 0.34, 0.47, 0.34, 0.47, 0.34, 0.47, 0.34, 0.47, 0.34], "states_at_the_Fermi_level_per_eV_and_cation": [0.012, 0.0028, 0.00031, 0.00012, 1.4e-05, 4.2e-06, 7.9e-07, 4e-07, 1.5e-07, 4.5e-08, 8.8e-07, 1.7e-07, 1.5e-05, 1e-05, 0.00034, 0.00073, 0.0081], "cations'_mean_Bader_charge_e": [2.3, 1.44, 2.31, 1.44, 2.31, 1.44, 2.31, 1.44, 2.31, 1.44, 2.31, 1.44, 2.31, 1.44, 2.31, 1.45, 2.59]}, "r²SCAN+rVV10_interfaces": {"bottom": {"outermost_cations_to_the_electrode's_first_plane_A": 2.07, "that_plane's_buckling_A": 0.25, "outermost_non-metals'_heights_beyond_those_cations_A": {"O": [0.25, 0.25]}, "contacts_from_the_film_to_the_electrode": [{"pair": "Ti–O", "per_nm2": 6.6, "shortest_and_mean_A": [2.2, 2.2]}, {"pair": "O–Sr", "per_nm2": 26.6, "shortest_and_mean_A": [2.58, 2.58]}, {"pair": "Ti–Sr", "per_nm2": 26.6, "shortest_and_mean_A": [3.36, 3.36]}, {"pair": "Pb–Sr", "per_nm2": 6.6, "shortest_and_mean_A": [4.04, 4.04]}], "Bader_charge_of_the_electrode's_nearer_half_e_per_nm2": 2.5, "outermost_non-metals'_mean_Bader_charges_e": {"O": -1.29}, "search": "Of 2 structures relaxed on PET-MAD, no other was distinct and low enough to try in DFT."}, "top": {"outermost_cations_to_the_electrode's_first_plane_A": 2.23, "that_plane's_buckling_A": 0.43, "outermost_non-metals'_heights_beyond_those_cations_A": {"O": [-0.44, -0.44]}, "contacts_from_the_film_to_the_electrode": [{"pair": "Zr–O", "per_nm2": 6.6, "shortest_and_mean_A": [2.01, 2.01]}, {"pair": "Zr–Sr", "per_nm2": 26.6, "shortest_and_mean_A": [3.67, 3.67]}], "Bader_charge_of_the_electrode's_nearer_half_e_per_nm2": -1.5, "outermost_non-metals'_mean_Bader_charges_e": {"O": -1.34}, "search": "Of 2 structures relaxed on PET-MAD, no other was distinct and low enough to try in DFT."}}, "r²SCAN+rVV10_structure": {"formula": "Ti8O36Pb8Zr1Sr4Ru3", "cell_A": [[3.879, 0.0, 0.0], [0.0, 3.879, 0.0], [0.0, 0.0, 49.077]], "atoms_x_y_z_A": "O 1.94 1.94 -6.20; Sr 0.00 0.00 -6.11; O 0.00 1.94 -4.20; O 1.94 0.00 -4.20; Ru 1.94 1.94 -4.11; O 1.94 1.94 -2.20; Sr 0.00 0.00 -1.95; O 1.94 0.00 -0.25; O 0.00 1.94 -0.25; Ti 1.94 1.94 0.00; O 1.94 1.94 1.82; Pb 0.00 0.00 2.09; O 1.94 0.00 3.82; O 0.00 1.94 3.82; Ti 1.94 1.94 4.05; O 1.94 1.94 5.87; Pb 0.00 0.00 6.15; O 1.94 0.00 7.87; O 0.00 1.94 7.87; Ti 1.94 1.94 8.10; O 1.94 1.94 9.93; Pb 0.00 0.00 10.21; O 1.94 0.00 11.93; O 0.00 1.94 11.93; Ti 1.94 1.94 12.16; O 1.94 1.94 13.99; Pb 0.00 0.00 14.27; O 1.94 0.00 15.99; O 0.00 1.94 15.99; Ti 1.94 1.94 16.22; O 1.94 1.94 18.05; Pb 0.00 0.00 18.33; O 1.94 0.00 20.05; O 0.00 1.94 20.05; Ti 1.94 1.94 20.28; O 1.94 1.94 22.11; Pb 0.00 0.00 22.39; O 1.94 0.00 24.11; O 0.00 1.94 24.11; Ti 1.94 1.94 24.34; O 1.94 1.94 26.17; Pb 0.00 0.00 26.45; O 1.94 0.00 28.18; O 0.00 1.94 28.18; Ti 1.94 1.94 28.41; O 1.94 1.94 30.22; Pb 0.00 0.00 30.49; O 1.94 0.00 32.27; O 0.00 1.94 32.27; Zr 1.94 1.94 32.71; O 1.94 1.94 34.72; Sr 0.00 0.00 35.15; O 0.00 1.94 36.78; O 1.94 0.00 36.78; Ru 1.94 1.94 36.88; O 1.94 1.94 38.86; Sr 0.00 0.00 38.97; O 0.00 1.94 40.87; O 1.94 0.00 40.87; Ru 1.94 1.94 40.92"}}, "polarised_downwards": {"outcome": "It stays polar, with 73% of the bulk's polarisation across its middle.", "between_the_outermost_cation_planes_A": 32.64, "barriers_at_the_bottom_and_top_eV": {"HSE06's edges on r²SCAN+rVV10's line-up": {"for_electrons": [1.49], "for_holes": [1.38]}, "r²SCAN+rVV10": {"for_electrons": [-0.33, 0.96], "for_holes": [2.3, 1.01]}, "PBEsol": {"for_electrons": [-0.31, 0.71], "for_holes": [1.93, 0.92]}, "LDA": {"for_electrons": [-0.31, 0.66], "for_holes": [1.87, 0.91]}, "RPBE": {"for_electrons": [-0.3, 0.76], "for_holes": [2.01, 0.95]}, "TASK": {"for_electrons": [-0.34, 1.16], "for_holes": [2.82, 1.33]}, "PBEsol_on_a_finer_k-mesh": {"for_electrons": [-0.21, 0.72], "for_holes": [1.84, 0.91]}, "r²SCAN+rVV10_with_spin": {"for_electrons": [-0.29, 0.77], "for_holes": [2.26, 1.2]}}, "r²SCAN+rVV10_in_the_middle": {"upward_polarisation_of_its_structure_at_no_field_uC_per_cm2": -66.6, "upward_displacement_field_uC_per_cm2": -64.2, "strain_across_the_film_percent": -2.8}, "r²SCAN+rVV10_cation_planes_from_the_bottom": {"height_A": [0.0, 1.92, 4.04, 5.97, 8.09, 10.03, 12.15, 14.09, 16.21, 18.15, 20.27, 22.22, 24.34, 26.27, 28.41, 30.28, 32.64], "cations'_offset_above_their_layer's_anions_A": [-0.19, -0.29, -0.23, -0.3, -0.24, -0.3, -0.24, -0.3, -0.24, -0.3, -0.24, -0.3, -0.24, -0.31, -0.22, -0.32, -0.5], "that_offset_in_the_bulk_A": [-0.34, -0.47, -0.34, -0.47, -0.34, -0.47, -0.34, -0.47, -0.34, -0.47, -0.34, -0.47, -0.34, -0.47, -0.34, -0.47, -0.34], "states_at_the_Fermi_level_per_eV_and_cation": [0.23, 0.004, 0.29, 0.0022, 0.044, 0.00046, 0.00064, 4.7e-05, 8e-06, 5.5e-06, 1e-06, 1.5e-06, 7.5e-06, 3.4e-05, 0.00017, 0.00086, 0.0061], "cations'_mean_Bader_charge_e": [2.28, 1.43, 2.3, 1.43, 2.31, 1.43, 2.31, 1.43, 2.31, 1.43, 2.31, 1.44, 2.31, 1.43, 2.32, 1.37, 2.61]}, "r²SCAN+rVV10_interfaces": {"bottom": {"outermost_cations_to_the_electrode's_first_plane_A": 1.94, "that_plane's_buckling_A": 0.27, "outermost_non-metals'_heights_beyond_those_cations_A": {"O": [-0.19, -0.19]}, "contacts_from_the_film_to_the_electrode": [{"pair": "Ti–O", "per_nm2": 6.6, "shortest_and_mean_A": [1.8, 1.8]}, {"pair": "O–Sr", "per_nm2": 26.6, "shortest_and_mean_A": [2.98, 2.98]}, {"pair": "Ti–Sr", "per_nm2": 26.6, "shortest_and_mean_A": [3.44, 3.44]}, {"pair": "Pb–Sr", "per_nm2": 6.6, "shortest_and_mean_A": [4.0, 4.0]}], "Bader_charge_of_the_electrode's_nearer_half_e_per_nm2": -0.02, "outermost_non-metals'_mean_Bader_charges_e": {"O": -1.29}, "search": "Of 2 structures relaxed on PET-MAD, no other was distinct and low enough to try in DFT."}, "top": {"outermost_cations_to_the_electrode's_first_plane_A": 2.35, "that_plane's_buckling_A": 0.26, "outermost_non-metals'_heights_beyond_those_cations_A": {"O": [0.5, 0.5]}, "contacts_from_the_film_to_the_electrode": [{"pair": "Zr–O", "per_nm2": 6.6, "shortest_and_mean_A": [2.48, 2.48]}, {"pair": "O–Sr", "per_nm2": 26.6, "shortest_and_mean_A": [2.59, 2.59]}, {"pair": "Zr–Sr", "per_nm2": 26.6, "shortest_and_mean_A": [3.53, 3.53]}], "Bader_charge_of_the_electrode's_nearer_half_e_per_nm2": 2.72, "outermost_non-metals'_mean_Bader_charges_e": {"O": -1.35}, "search": "Of 2 structures relaxed on PET-MAD, no other was distinct and low enough to try in DFT."}}, "r²SCAN+rVV10_structure": {"formula": "Zr1O36Pb8Ti8Sr4Ru3", "cell_A": [[3.879, 0.0, 0.0], [0.0, 3.879, 0.0], [0.0, 0.0, 48.973]], "atoms_x_y_z_A": "Ru 1.94 1.94 -7.91; O 0.00 1.94 -7.86; O 1.94 0.00 -7.86; Sr 0.00 0.00 -5.95; O 1.94 1.94 -5.86; Ru 1.94 1.94 -3.89; O 0.00 1.94 -3.79; O 1.94 0.00 -3.79; Sr 0.00 0.00 -2.07; O 1.94 1.94 -1.80; Ti 1.94 1.94 0.00; O 1.94 0.00 0.19; O 0.00 1.94 0.19; Pb 0.00 0.00 1.92; O 1.94 1.94 2.21; Ti 1.94 1.94 4.04; O 1.94 0.00 4.27; O 0.00 1.94 4.27; Pb 0.00 0.00 5.97; O 1.94 1.94 6.27; Ti 1.94 1.94 8.09; O 1.94 0.00 8.33; O 0.00 1.94 8.33; Pb 0.00 0.00 10.03; O 1.94 1.94 10.33; Ti 1.94 1.94 12.15; O 1.94 0.00 12.39; O 0.00 1.94 12.39; Pb 0.00 0.00 14.09; O 1.94 1.94 14.39; Ti 1.94 1.94 16.21; O 1.94 0.00 16.45; O 0.00 1.94 16.45; Pb 0.00 0.00 18.15; O 1.94 1.94 18.46; Ti 1.94 1.94 20.27; O 1.94 0.00 20.52; O 0.00 1.94 20.52; Pb 0.00 0.00 22.22; O 1.94 1.94 22.52; Ti 1.94 1.94 24.34; O 1.94 0.00 24.58; O 0.00 1.94 24.58; Pb 0.00 0.00 26.27; O 1.94 1.94 26.58; Ti 1.94 1.94 28.41; O 1.94 0.00 28.63; O 0.00 1.94 28.63; Pb 0.00 0.00 30.28; O 1.94 1.94 30.60; Zr 1.94 1.94 32.64; O 1.94 0.00 33.13; O 0.00 1.94 33.13; Sr 0.00 0.00 34.86; O 1.94 1.94 35.12; Ru 1.94 1.94 37.01; O 0.00 1.94 37.11; O 1.94 0.00 37.11; Sr 0.00 0.00 39.02; O 1.94 1.94 39.11"}}, "notes_on_the_results": {"doubts": ["With the film polarised upwards, spin moves r²SCAN+rVV10's barriers by up to 0.207 eV (10.1% of its gap), and the voltage across the film from -1.517 to -1.378 V (by 9%).", "With the film polarised upwards, in r²SCAN+rVV10 a band edge at a face is within 0.3 eV of the Fermi level or past it, so carriers may spill into the film and screen it more than they would with the true gap.", "With the film polarised downwards, spin moves r²SCAN+rVV10's barriers by up to 0.196 eV (9.6% of its gap), and the voltage across the film from 1.292 to 1.055 V (by 18%).", "With the film polarised downwards, in r²SCAN+rVV10 a band edge at a face is past the Fermi level, so carriers have spilled into the film. ", "In the capacitor that it's compared with, in r²SCAN+rVV10 a band edge at a face is within 0.3 eV of the Fermi level or past it, so carriers may spill into the film and screen it more than they would with the true gap."]}, "run_times": ["r²SCAN+rVV10 relaxation of the film's bulk crystal in VASP (5 atoms): 538 s on 32 vCPUs (AMD EPYC).", "r²SCAN+rVV10, PBEsol, LDA, RPBE, TASK band edges of the film's bulk crystal in VASP (5 atoms): 48 s on 32 vCPUs (AMD EPYC).", "r²SCAN+rVV10, HSE06 band edges of the film's bulk crystal in VASP (5 atoms): 689 s on 32 vCPUs (AMD EPYC).", "r²SCAN+rVV10 Berry phases and PBEsol optical permittivity of the film's bulk crystal in VASP (5 atoms): 880 s on 32 vCPUs (AMD EPYC).", "r²SCAN+rVV10 relaxation of an electrode's bulk crystal in VASP (5 atoms): 482 s on 16 vCPUs (AMD EPYC).", "search for an interface's structure with the learned potential PET-MAD, 4 runs (35 atoms): 42 to 52 s each on 8 vCPUs (AMD EPYC).", "first relaxation of a capacitor with the learned potential PET-MAD, 3 runs (60 atoms): 12 to 23 s each on 8 vCPUs (AMD EPYC, Intel Xeon).", "r²SCAN+rVV10 relaxation of a capacitor in VASP, with steps from PET-MAD, 4 runs (60 atoms): 1,474 to 2,781 s each on 32 vCPUs (AMD EPYC).", "r²SCAN+rVV10 single point of a capacitor in VASP, with Bader charges by critic2, 4 runs (60 atoms): 421 to 540 s each on 32 vCPUs (AMD EPYC, Intel Xeon).", "PBEsol, LDA, RPBE single points of a capacitor in VASP, 3 runs (60 atoms): 419 to 468 s each on 32 vCPUs (AMD EPYC).", "PBEsol single point of a capacitor in VASP, 3 runs (60 atoms): 489 to 643 s each on 32 vCPUs (AMD EPYC).", "r²SCAN+rVV10 single point of a capacitor with spin in VASP, 3 runs (60 atoms): 790 to 1,448 s each on 32 vCPUs (AMD EPYC, Intel Xeon).", "TASK single point of a capacitor in VASP, 3 runs (60 atoms): 376 to 510 s each on 32 vCPUs (AMD EPYC).", "r²SCAN+rVV10 band edges and Berry phase of a crystal that repeats the film's middle in VASP, 3 runs (5 atoms): 114 to 162 s each on 32 vCPUs (AMD EPYC)."]}